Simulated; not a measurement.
{"formula": "Li5PuSe4", "space_group": "Immm", "property": "refractive index and optical absorption", "method": {"name": "r²SCAN by independent particles, moved to HSE06's gap, without excitons, local fields, phonons or spin–orbit coupling", "program": "dft", "known_error": "We have no test on magnets, and in our tests on 54 other crystals with direct gaps over 1.2 eV, it missed the refractive index measured below the gap by 3% on average."}, "notes": ["Spin–orbit coupling, which is left out, splits a partly filled f shell, and may change the gap and this spectrum markedly.", "The onsets share the error of HSE06's gap. We have no test on such magnets, and in our tests on four magnetic dioxides of actinides HSE06 missed the measured gap by 0.3 eV on average.", "The remaining notes are on the crystal's structure and ground state.", "A partly filled 5f shell has several states in r²SCAN, and a calculation can end in one that is up to 0.1 eV per atom above the lowest, with another gap and another ranking of the magnetic orders.", "r²SCAN puts the filled 5f levels of plutonium too high and the empty ones too low, so the real gap may be much wider than r²SCAN's.", "With spin–orbit coupling a gap in r²SCAN is usually too narrow, so it needn't be nearer the real one than the gap without.", "r²SCAN can choose the wrong magnetic order, or give one to a crystal that really has none."], "caution": "Some of these results are doubtful; see the notes after them.", "values": {"refractive_index_at_long_wavelengths": 2.1, "electronic_permittivity": 4.4, "refractive_index_at_589_nm": 2.17, "refractive_index_at_589_nm_by_polarisation": {"along a": 2.25, "along b": 2.16, "along c": 2.11}, "birefringence_at_long_wavelengths": 0.109, "birefringence_at_589_nm": 0.134, "abbe_number": 19, "onset_of_direct_absorption_at_1_per_μm_eV": 3.37, "onset_above_band_gap_eV": 0.53, "onset_of_direct_absorption_at_10_per_μm_eV": 4.04, "direct_absorption_at_589_nm_per_μm": 0, "efficiency_of_an_ideal_solar_cell_0.5_μm_thick_by_direct_absorption_percent": 2.5}, "structure": {"cell": {"a": 4.162, "b": 7.476, "c": 14.02}, "sites": [["Li", "2a", 0, 0, 0], ["Li", "8l", 0, 0.2078, 0.3201], ["Pu", "2d", 0.5, 0, 0.5], ["Se", "4h", 0, 0.2675, 0.5], ["Se", "4j", 0.5, 0, 0.2872]], "relaxed_in": "r²SCAN", "starting_structure": "a calculated one from the Alexandria database"}, "ground_state": {"method": "r²SCAN", "program": "dft", "energy_above_hull_meV_per_atom": 39, "magnetic_order": "antiferromagnetic"}, "notes_on_the_results": {"notes": ["Every transition is moved up by 1.80 eV, which makes the least direct gap 2.85 eV, as in HSE06. That is also its band gap, to within 0.02 eV.", "The transition across r²SCAN's least direct gap is forbidden or nearly so: its Kane energy 2|p|²/m is under 0.01 eV. The first transition at that point whose mean Kane energy is 1 eV or more lies 1.57 eV higher.", "Direct absorption that is under 1 per μm, but can still matter in a thick piece, begins at the least direct gap of 2.85 eV.", "Some polarisation reaches 1 per μm at 2.98 eV, and each has done so by 3.35 eV. But they don't all reach it at once until 4.06 eV. By axis, it is first reached at 3.35 eV along a, 3.19 eV along b and 2.98 eV along c.", "Up to 10 eV, the mean ε₂, smoothed by 0.1 eV, has peaks of 2.7 at 4.7 eV, 7.4 at 6.8 eV and 8.3 at 8.5 eV.", "Sunlight (AM1.5G) offers 2.8 mA/cm² above the band gap of 2.84 eV, of which a film 500 nm thick on a mirror, with no reflection at its front, absorbs 1.1. With only the radiative loss of a perfect absorber with that gap, a film's efficiency would be 2.5%. That is as uncertain as the absorption near the edge.", "The shift exceeds the gap that it corrects, so the strength of the absorption near the edge is uncertain. Where that absorption is strong, the index is uncertain too, even at long wavelengths. In a magnet one shift for all transitions is crude, and those within an ion's own shell, which colour many such crystals, are missing. With Pu, spin–orbit coupling could lower the edge by anything from almost nothing to about 1.2 eV, and no value from this spectrum is corrected for that. If p, d or f levels of Pu form a band edge, spin–orbit coupling mixes them, which can brighten a weak or forbidden transition, though not one that parity forbids, and can shrink the spread between polarisations. r²SCAN misplaces the f levels of Pu, so the transitions from or to them are unreliable.", "The remaining notes are on the crystal's structure and ground state.", "The ground state's moments on plutonium are the spins alone, without the orbital moments that spin–orbit coupling brings. The real moments on plutonium, and their order, may be quite different, or they may vanish."]}, "run_times": {"this_property": ["HSE06 single point with band energies, 2 runs (20 atoms, 20 k-points, bands at 4 k-points, spin-polarised): 7.9 to 12 min each on 16 vCPUs (Intel Xeon).", "PBEsol+U single point, 2 runs (20 atoms, 6 k-points, spin-polarised): 8 to 23 s each on 4 vCPUs.", "PBEsol+U search for the lowest filling of the orbitals (20 atoms, 6 k-points, spin-polarised, light settings): 3.2 min on 4 vCPUs (Intel Xeon).", "r²SCAN single point with independent-particle optics, 2 runs (20 atoms, 96 k-points, spin-polarised): 95 s (1 k-point for the optics, 53 empty bands) and 33 min (106 empty bands, k·p interpolation between the k-points) on 16 vCPUs (Intel Xeon).", "Together these used 15 vCPU-hours."]}}